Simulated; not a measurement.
{"subject": "A step of wet etching: the Si–O bond of Si(OH)₃–OAl(OH)₃⁻, attacked in water by HF, with 3 further water molecules", "context": "The cluster is a free molecule that stands for one site of a silicate of Al, with no lattice to hold it. A metal starts with at most four neighbours here, fewer than it has in many solids, and so may react far more easily than its film. Its levels include its uptake of water, which is taken to be fast, so they aren't like for like with a nonmetal's. It can take up only the case's own few waters, which it shares with any second metal, so it may still have too few. The etchant is met in dilute HF. Clusters and etchants are crossed systematically, so this needn't be a workable etch, and one step's rate isn't a film's etch rate.", "cluster_smiles": "[OH][Al-]([OH])([OH])[O:2][Si:1](O)(O)O", "etchant_smiles": "[FH:3]", "numbered_atoms": "1 is the centre, 2 leaves it, and 3 or an atom like it attacks. Protons on N, O, S and halogens are free to move, so the names are of the starting forms.", "total_charge": -1, "method": {"search": "A learned potential (OrbMol-v2), with a correction for the solvent that we fitted to DFT, searched at random for the complexes, intermediates and saddles, with protons passing directly or by way of the other molecules. It kept only paths on which the named etchant breaks the named bond, though a water may bind the centre too, and which leave the cluster's other bonds whole. So an attack by another of the molecules, on another bond or on a capping group may be faster. It also left out structures with a further bridge to a metal, which can be much lower. Most of that search ran on a quicker network that we taught to copy the potential, which then refined the lowest. A second search tried more of the waters on each metal, and other ways of sharing them and their protons, at the minima and saddles of the likelier paths, and a third did so again at those that then seemed to decide the barrier. DFT converged those that seemed clearly lower, and ωB97M-V chose among them. B3LYP-D4 binds each of a metal's ligands about 10 kJ/mol more weakly than ωB97M-V. That, and its liking for H₃O⁺, were then allowed for in choosing those forms, the paths and the side wells. All structures are closed shells, so no path by way of radicals, or of the solid's own electrons and holes, was searched.", "structures_and_vibrations": "B3LYP-D4 in PySCF, in a C-PCM continuum of water with SMD's radii (but at least 2 Å for metals), then converged the lowest candidates, followed each saddle downhill to both its ends by relaxations in short steps, and gave the vibrations, by differences of its forces. Its basis is def2-SVP on H to F, and def2-TZVP on heavier atoms without the main groups' f functions, with diffuse functions on N, chalcogens and halogens. Every structure, vibration and energy here is from DFT or beyond. ", "energies": "Final energies are single points by PySCF, in the def2-TZVPD basis with density fitting, in SMD's continuum of water at 25 °C, with SMD18's radii for Br and I and at least 2 Å for each metal. Elements past Kr have def2's scalar-relativistic core potentials, and there is no other relativity, no spin–orbit coupling and no counterpoise correction. The second continuum is C-PCM, with 1.2 times the van der Waals radii (1.32 Å for H, and at least 2.4 Å for metals) and no surface tensions. The values in a vacuum are on the same structures. There most ions with two or more negative charges don't bind their last electrons, which only the basis holds in. CCSD(T) is a composite estimate of its basis limit in a vacuum, with ωB97M-V's solvation energy added: Hartree–Fock in quadruple zeta, MP2's correlation extrapolated from triple and quadruple zeta (both by PySCF), and Psi4's DLPNO-CCSD(T) less its local MP2 in triple zeta, with its normal cut-offs, but for a tight one on pairs and looser ones on triples. The bases are jun-cc-pV(n+d)Z for H, B to F and Al to Cl, cc-pwCVnZ for the d block, and aug-cc-pwCVnZ less its highest diffuse shell for the heavier p block, with core potentials from Cu on. The d block's outer cores and the heavier p block's d shells are correlated, and other cores are frozen. On 14 small reactions of ours, the local approximation was 0.014 eV (0.6% of their mean size) from canonical CCSD(T) on average, and at most 0.04 eV (3%), and bound every complex a little too weakly.", "charges_and_bond_orders": "Charges, Wiberg's bond orders (both in intrinsic atomic orbitals) and frontier levels are ωB97M-V's in SMD. Atoms are numbered by their lines in that point's own structure, and angles are in degrees.", "free_energies": "A free energy adds to each method's energy the zero-point and thermal terms of a rigid rotor and harmonic oscillator, with Grimme's free-rotor entropy for soft modes, at 1 mol/L. Each state is the lowest arrangement that was found for it, with no symmetry number or entropy of conformers, so values are for one bond. Changes of conformer and of hydrogen bonds, the moves of protons away from an intermediate's centre or within the reactants' and products' complexes, and a metal's uptake of water are all taken to be fast.", "barriers_and_rates": "The barrier is the largest rise in free energy along the path, from the separate reactants, their complex, or any intermediate that is reached before that rise's top. B3LYP-D4, with estimated thermal terms, judges which minima off the path are so reached. But where such a minimum seemed deep enough to raise the barrier, and its way in lay within about 30 kJ/mol of that top, ωB97M-V at 25 °C settles it for all methods. Every method's barrier is along the path that is lowest by ωB97M-V, which needn't be its own lowest. Rates are Eyring's, with no tunnelling or recrossing. The continuum is that of pure water at 25 °C at every temperature, which is a rough stand-in for a hot or concentrated bath, and its own entropy is counted in the energy. Bringing molecules together costs a gas's entropy here, so a barrier from the separate reactants probably grows too fast with temperature, by roughly 15 kJ/mol in 100 K, and these rates give no reliable activation energy."}, "known_errors": "These calculations missed their check against measurements, in every method. On 31 measured rates of molecules in water, ωB97M-V's barriers are 13 kJ/mol (17%) off on average, which is over a hundredfold in rate. It orders 49 of 53 clearly different pairs of molecules' rates rightly, but its differences are about as far off as the measured ones are large. Against 19 etch rates of Si, Ge and their compounds, each taken as one site's barrier, it's 27 kJ/mol (30%) off, and orders only 16 of 21 clear pairs rightly, so it doesn't predict selectivities. Its 22 activation energies are 30 kJ/mol (51%) too low on average. No molecule tested an oxidation, fluoride's attack on Si, or any bond of Si or Ge but Si–O, and nothing tested HfO₂, ZrO₂, a low-k film or any III–V compound but AlN. For Si–O bonds, ωB97M-V's barriers are 13 kJ/mol (19%) too high on average for four methylsiloxanes with H₃O⁺ and OH⁻, but 30 (30%) too low against six etch rates of silica. In our own tests, three new searches in place of the one, with an earlier and less thorough way of following them up, moved 102 barriers by 4 kJ/mol (6%) on average, 13 of them by over 10, and by at most 26. Converging and vibrating the structures again in a triple-zeta basis on every atom moved 21 smaller cases' barriers by 1.2 kJ/mol (1.4%) on average, and by at most 4. The forces leave out the grid's response. Adding it, on a finer grid, moved 34 structures' free energies by 0.3 kJ/mol on average (0.4% of a typical barrier), and by at most 3.", "separate_reactants": {"about": "The zero of every level is the cluster alone at 1 mol/L, and the etchant together with its waters at 1 mol/L, each in the continuum. Its metal has taken up no more water there, so the other levels include any that it then binds.", "cluster": {"centre": "Si6", "centre's_charge": 1.94, "centre's_neighbours": [{"atoms": "Si6–O5", "group": "O(Al), which leaves", "length_ang": 1.606, "bond_order": 0.81, "charge": -1.09, "hydrogen_bonds_accepted": 0}, {"atoms": "Si6–O7", "group": "OH", "length_ang": 1.648, "bond_order": 0.72, "charge": -0.92, "hydrogen_bonds_accepted": 0, "angle_from_the_leaving_atom": 114}, {"atoms": "Si6–O8", "group": "OH", "length_ang": 1.651, "bond_order": 0.72, "charge": -0.92, "hydrogen_bonds_accepted": 0, "angle_from_the_leaving_atom": 112}, {"atoms": "Si6–O9", "group": "OH", "length_ang": 1.644, "bond_order": 0.74, "charge": -0.95, "hydrogen_bonds_accepted": 0, "angle_from_the_leaving_atom": 110}], "highest_filled_eV": -10.406, "lowest_empty_eV": 0.567}, "etchant_with_its_waters": {"molecules": "HF + 3 H₂O", "highest_filled_eV": -11.694}}, "mechanism": "associative: the centre takes a new group, and the bond breaks afterwards", "lowest_path_found": [{"point": "the reactants' complex", "molecules": "AlSiH₇O₇ + F⁻ + 3 H₂O", "free_energy_at_25_C_kJ_per_mol": {"ωB97M-V": -2.6, "PBE0-D3(BJ)": -8.4, "r²SCAN-D4": -14.0, "LC-ωPBE-D3(BJ)": -1.0, "ωB97M-V in C-PCM": -7.4}, "energy_without_thermal_terms_by_ωB97M-V_kJ_per_mol": -79.9, "centre": "Si6", "centre's_charge": 1.93, "centre's_neighbours": [{"atoms": "Si6–O5", "group": "O(Al), which leaves", "length_ang": 1.608, "bond_order": 0.8, "charge": -1.08, "hydrogen_bonds_accepted": 0}, {"atoms": "Si6–O7", "group": "OH", "length_ang": 1.647, "bond_order": 0.73, "charge": -0.92, "hydrogen_bonds_accepted": 0, "angle_from_the_leaving_atom": 112}, {"atoms": "Si6–O8", "group": "OH", "length_ang": 1.646, "bond_order": 0.72, "charge": -0.93, "hydrogen_bonds_accepted": 1, "angle_from_the_leaving_atom": 111}, {"atoms": "Si6–O9", "group": "OH", "length_ang": 1.641, "bond_order": 0.75, "charge": -0.95, "hydrogen_bonds_accepted": 0, "angle_from_the_leaving_atom": 112}]}, {"point": "saddle 1", "what": "Between the two ends of its descents, Si6–F10 forms.", "unstable_mode_per_cm": "178i", "that_mode_mostly_changes": ["Si6–F10"], "free_energy_at_25_C_kJ_per_mol": {"ωB97M-V": 43.0, "PBE0-D3(BJ)": 43.9, "r²SCAN-D4": 35.5, "LC-ωPBE-D3(BJ)": 47.2, "ωB97M-V in C-PCM": 39.9}, "energy_without_thermal_terms_by_ωB97M-V_kJ_per_mol": -36.8, "centre": "Si6", "centre's_charge": 1.9, "centre's_neighbours": [{"atoms": "Si6–O5", "group": "O(Al), which leaves", "length_ang": 1.61, "bond_order": 0.78, "charge": -1.07, "hydrogen_bonds_accepted": 0}, {"atoms": "Si6–O7", "group": "OH", "length_ang": 1.705, "bond_order": 0.61, "charge": -0.91, "hydrogen_bonds_accepted": 1, "angle_from_the_leaving_atom": 99}, {"atoms": "Si6–O8", "group": "OH", "length_ang": 1.661, "bond_order": 0.73, "charge": -0.92, "hydrogen_bonds_accepted": 0, "angle_from_the_leaving_atom": 118}, {"atoms": "Si6–O9", "group": "OH", "length_ang": 1.678, "bond_order": 0.68, "charge": -0.89, "hydrogen_bonds_accepted": 1, "angle_from_the_leaving_atom": 119}, {"atoms": "Si6–F10", "group": "F", "length_ang": 2.17, "bond_order": 0.23, "charge": -0.7, "hydrogen_bonds_accepted": 1, "angle_from_the_leaving_atom": 87}]}, {"point": "intermediate 1", "what": "an adduct", "molecules": "AlSiH₇O₇F⁻ + 3 H₂O", "free_energy_at_25_C_kJ_per_mol": {"ωB97M-V": 37.1, "PBE0-D3(BJ)": 38.9, "r²SCAN-D4": 29.9, "LC-ωPBE-D3(BJ)": 41.9, "ωB97M-V in C-PCM": 36.0}, "energy_without_thermal_terms_by_ωB97M-V_kJ_per_mol": -45.6, "centre": "Si6", "centre's_charge": 1.89, "centre's_neighbours": [{"atoms": "Si6–O5", "group": "O(Al), which leaves", "length_ang": 1.63, "bond_order": 0.74, "charge": -1.08, "hydrogen_bonds_accepted": 0}, {"atoms": "Si6–O7", "group": "OH", "length_ang": 1.748, "bond_order": 0.56, "charge": -0.91, "hydrogen_bonds_accepted": 1, "angle_from_the_leaving_atom": 94}, {"atoms": "Si6–O8", "group": "OH", "length_ang": 1.682, "bond_order": 0.7, "charge": -0.93, "hydrogen_bonds_accepted": 0, "angle_from_the_leaving_atom": 120}, {"atoms": "Si6–O9", "group": "OH", "length_ang": 1.702, "bond_order": 0.65, "charge": -0.89, "hydrogen_bonds_accepted": 1, "angle_from_the_leaving_atom": 121}, {"atoms": "Si6–F10", "group": "F", "length_ang": 1.858, "bond_order": 0.39, "charge": -0.64, "hydrogen_bonds_accepted": 1, "angle_from_the_leaving_atom": 90}]}, {"point": "saddle 2", "what": "Between the two ends of its descents, H24 moves from O12 to O13 and H26 moves from O13 to O5.", "unstable_mode_per_cm": "806i", "that_mode_mostly_changes": ["O13–H24", "O12–H24"], "free_energy_at_25_C_kJ_per_mol": {"ωB97M-V": 60.1, "PBE0-D3(BJ)": 55.7, "r²SCAN-D4": 41.1, "LC-ωPBE-D3(BJ)": 58.9, "ωB97M-V in C-PCM": 58.9}, "energy_without_thermal_terms_by_ωB97M-V_kJ_per_mol": -11.7, "centre": "Si6", "centre's_charge": 1.9, "centre's_neighbours": [{"atoms": "Si6–O5", "group": "O(Al), which leaves", "length_ang": 1.715, "bond_order": 0.57, "charge": -1.04, "hydrogen_bonds_accepted": 1}, {"atoms": "Si6–O7", "group": "OH", "length_ang": 1.69, "bond_order": 0.67, "charge": -0.9, "hydrogen_bonds_accepted": 0, "angle_from_the_leaving_atom": 91}, {"atoms": "Si6–O8", "group": "OH", "length_ang": 1.7, "bond_order": 0.65, "charge": -0.89, "hydrogen_bonds_accepted": 1, "angle_from_the_leaving_atom": 92}, {"atoms": "Si6–O9", "group": "OH", "length_ang": 1.687, "bond_order": 0.69, "charge": -0.93, "hydrogen_bonds_accepted": 0, "angle_from_the_leaving_atom": 92}, {"atoms": "Si6–F10", "group": "F", "length_ang": 1.787, "bond_order": 0.45, "charge": -0.68, "hydrogen_bonds_accepted": 0, "angle_from_the_leaving_atom": 179}], "other_changing_bonds": [{"atoms": "O5–H26", "length_ang": 1.403, "bond_order": 0.26}, {"atoms": "O12–H24", "length_ang": 1.213, "bond_order": 0.42}, {"atoms": "O13–H24", "length_ang": 1.211, "bond_order": 0.42}, {"atoms": "O13–H26", "length_ang": 1.079, "bond_order": 0.58}]}, {"point": "intermediate 2", "what": "an adduct", "molecules": "AlSiH₇O₇F⁻ + 3 H₂O", "free_energy_at_25_C_kJ_per_mol": {"ωB97M-V": 17.2, "PBE0-D3(BJ)": 19.7, "r²SCAN-D4": 12.7, "LC-ωPBE-D3(BJ)": 22.0, "ωB97M-V in C-PCM": 9.3}, "energy_without_thermal_terms_by_ωB97M-V_kJ_per_mol": -61.1, "centre": "Si6", "centre's_charge": 1.92, "centre's_neighbours": [{"atoms": "Si6–O5", "group": "OH(Al), which leaves", "length_ang": 1.84, "bond_order": 0.43, "charge": -0.88, "hydrogen_bonds_accepted": 0}, {"atoms": "Si6–O7", "group": "OH", "length_ang": 1.677, "bond_order": 0.69, "charge": -0.93, "hydrogen_bonds_accepted": 0, "angle_from_the_leaving_atom": 87}, {"atoms": "Si6–O8", "group": "OH", "length_ang": 1.687, "bond_order": 0.67, "charge": -0.89, "hydrogen_bonds_accepted": 1, "angle_from_the_leaving_atom": 88}, {"atoms": "Si6–O9", "group": "OH", "length_ang": 1.656, "bond_order": 0.73, "charge": -0.94, "hydrogen_bonds_accepted": 0, "angle_from_the_leaving_atom": 92}, {"atoms": "Si6–F10", "group": "F", "length_ang": 1.725, "bond_order": 0.49, "charge": -0.66, "hydrogen_bonds_accepted": 0, "angle_from_the_leaving_atom": 177}]}, {"point": "saddle 3", "what": "Between the two ends of its descents, Si6–O5 breaks.", "unstable_mode_per_cm": "129i", "that_mode_mostly_changes": ["O5–Si6"], "free_energy_at_25_C_kJ_per_mol": {"ωB97M-V": 21.9, "PBE0-D3(BJ)": 25.3, "r²SCAN-D4": 18.0, "LC-ωPBE-D3(BJ)": 30.1, "ωB97M-V in C-PCM": 12.1}, "energy_without_thermal_terms_by_ωB97M-V_kJ_per_mol": -50.0, "centre": "Si6", "centre's_charge": 1.94, "centre's_neighbours": [{"atoms": "Si6–O5", "group": "OH(Al), which leaves", "length_ang": 2.289, "bond_order": 0.21, "charge": -0.93, "hydrogen_bonds_accepted": 0}, {"atoms": "Si6–O7", "group": "OH", "length_ang": 1.636, "bond_order": 0.76, "charge": -0.94, "hydrogen_bonds_accepted": 0, "angle_from_the_leaving_atom": 86}, {"atoms": "Si6–O8", "group": "OH", "length_ang": 1.639, "bond_order": 0.76, "charge": -0.94, "hydrogen_bonds_accepted": 0, "angle_from_the_leaving_atom": 86}, {"atoms": "Si6–O9", "group": "OH", "length_ang": 1.656, "bond_order": 0.72, "charge": -0.92, "hydrogen_bonds_accepted": 0, "angle_from_the_leaving_atom": 81}, {"atoms": "Si6–F10", "group": "F", "length_ang": 1.654, "bond_order": 0.54, "charge": -0.63, "hydrogen_bonds_accepted": 0, "angle_from_the_leaving_atom": 176}]}, {"point": "the products' complex", "molecules": "AlH₄O₄⁻ + SiH₃O₃F + 3 H₂O", "free_energy_at_25_C_kJ_per_mol": {"ωB97M-V": 4.0, "PBE0-D3(BJ)": -1.6, "r²SCAN-D4": -5.8, "LC-ωPBE-D3(BJ)": 8.2, "ωB97M-V in C-PCM": -3.8}, "energy_without_thermal_terms_by_ωB97M-V_kJ_per_mol": -63.5, "centre": "Si6", "centre's_charge": 1.99, "centre's_neighbours": [{"atoms": "Si6–O5", "group": "OH(Al), which leaves", "length_ang": 4.506, "bond_order": 0, "charge": -0.94, "hydrogen_bonds_accepted": 1}, {"atoms": "Si6–O7", "group": "OH", "length_ang": 1.628, "bond_order": 0.76, "charge": -0.93, "hydrogen_bonds_accepted": 1}, {"atoms": "Si6–O8", "group": "OH", "length_ang": 1.619, "bond_order": 0.79, "charge": -0.95, "hydrogen_bonds_accepted": 0}, {"atoms": "Si6–O9", "group": "OH", "length_ang": 1.625, "bond_order": 0.78, "charge": -0.95, "hydrogen_bonds_accepted": 0}, {"atoms": "Si6–F10", "group": "F", "length_ang": 1.611, "bond_order": 0.62, "charge": -0.59, "hydrogen_bonds_accepted": 0}]}], "barrier": {"at_25_C_kJ_per_mol": {"ωB97M-V": 62.6, "PBE0-D3(BJ)": 64.1, "r²SCAN-D4": 55.2, "LC-ωPBE-D3(BJ)": 59.9, "ωB97M-V in C-PCM": 66.3}, "range_over_the_methods_kJ_per_mol": 11.1, "that_range_as_percent_of_ωB97M-V's_barrier": 18, "by_ωB97M-V_it_runs": "from the reactants' complex to saddle 2", "its_parts_by_ωB97M-V_kJ_per_mol": {"energy_in_a_vacuum": 64.2, "the_continuum": 4.0, "zero_point_energy": -10.2, "thermal_enthalpy": -3.7, "minus_T_times_entropy": 8.2}, "the_same_rise_by_the_structures'_B3LYP-D4_kJ_per_mol": 78.3}, "rates": [{"celsius": 25, "barrier_by_ωB97M-V_kJ_per_mol": 62.6, "log10_of_the_rate_per_second_with_1_mol_per_L_of_etchant": {"ωB97M-V": 1.8, "PBE0-D3(BJ)": 1.6, "r²SCAN-D4": 3.1, "LC-ωPBE-D3(BJ)": 2.3, "ωB97M-V in C-PCM": 1.2}}, {"celsius": 80, "barrier_by_ωB97M-V_kJ_per_mol": 73.1, "log10_of_the_rate_per_second_with_1_mol_per_L_of_etchant": {"ωB97M-V": 2.1, "PBE0-D3(BJ)": 2.7, "r²SCAN-D4": 4.5, "LC-ωPBE-D3(BJ)": 2.2, "ωB97M-V in C-PCM": 2.2}}], "another_path": {"mechanism": "associative: the centre takes a new group, and the bond breaks afterwards", "points": ["the reactants' complex", "saddle 1", "intermediate 1", {"point": "saddle 4", "what": "Between the two ends of its descents, H20 moves from O11 to O9 and H22 moves from O1 to O11.", "unstable_mode_per_cm": "668i", "that_mode_mostly_changes": ["O1–H22", "O11–H22"], "free_energy_at_25_C_kJ_per_mol": {"ωB97M-V": 41.1, "PBE0-D3(BJ)": 38.4, "r²SCAN-D4": 26.6, "LC-ωPBE-D3(BJ)": 42.3, "ωB97M-V in C-PCM": 41.0}, "energy_without_thermal_terms_by_ωB97M-V_kJ_per_mol": -33.9, "centre": "Si6", "centre's_charge": 1.89, "centre's_neighbours": [{"atoms": "Si6–O5", "group": "O(Al), which leaves", "length_ang": 1.627, "bond_order": 0.75, "charge": -1.08, "hydrogen_bonds_accepted": 0}, {"atoms": "Si6–O7", "group": "OH", "length_ang": 1.684, "bond_order": 0.7, "charge": -0.93, "hydrogen_bonds_accepted": 0, "angle_from_the_leaving_atom": 121}, {"atoms": "Si6–O8", "group": "OH", "length_ang": 1.702, "bond_order": 0.65, "charge": -0.9, "hydrogen_bonds_accepted": 1, "angle_from_the_leaving_atom": 120}, {"atoms": "Si6–O9", "group": "OH", "length_ang": 1.775, "bond_order": 0.52, "charge": -0.88, "hydrogen_bonds_accepted": 1, "angle_from_the_leaving_atom": 93}, {"atoms": "Si6–F10", "group": "F", "length_ang": 1.813, "bond_order": 0.42, "charge": -0.65, "hydrogen_bonds_accepted": 1, "angle_from_the_leaving_atom": 91}], "other_changing_bonds": [{"atoms": "O1–H22", "length_ang": 1.221, "bond_order": 0.41}, {"atoms": "O9–H20", "length_ang": 1.539, "bond_order": 0.19}, {"atoms": "O11–H20", "length_ang": 1.029, "bond_order": 0.65}, {"atoms": "O11–H22", "length_ang": 1.2, "bond_order": 0.43}]}, {"point": "intermediate 3", "what": "an adduct", "molecules": "AlSiH₇O₇F⁻ + 3 H₂O", "free_energy_at_25_C_kJ_per_mol": {"ωB97M-V": 18.8, "PBE0-D3(BJ)": 22.4, "r²SCAN-D4": 14.2, "LC-ωPBE-D3(BJ)": 23.4, "ωB97M-V in C-PCM": 12.3}, "energy_without_thermal_terms_by_ωB97M-V_kJ_per_mol": -55.1, "centre": "Si6", "centre's_charge": 1.91, "centre's_neighbours": [{"atoms": "Si6–O5", "group": "O(Al), which leaves", "length_ang": 1.609, "bond_order": 0.78, "charge": -1.08, "hydrogen_bonds_accepted": 0}, {"atoms": "Si6–O7", "group": "OH₂", "length_ang": 1.938, "bond_order": 0.36, "charge": -0.72, "hydrogen_bonds_accepted": 0, "angle_from_the_leaving_atom": 92}, {"atoms": "Si6–O8", "group": "OH", "length_ang": 1.67, "bond_order": 0.71, "charge": -0.92, "hydrogen_bonds_accepted": 0, "angle_from_the_leaving_atom": 118}, {"atoms": "Si6–O9", "group": "OH", "length_ang": 1.672, "bond_order": 0.7, "charge": -0.93, "hydrogen_bonds_accepted": 0, "angle_from_the_leaving_atom": 121}, {"atoms": "Si6–F10", "group": "F", "length_ang": 1.74, "bond_order": 0.47, "charge": -0.63, "hydrogen_bonds_accepted": 1, "angle_from_the_leaving_atom": 95}]}, {"point": "saddle 5", "what": "Between the two ends of its descents, H23 moves from O8 to O12, H24 moves from O12 to O13 and H26 moves from O13 to O5.", "unstable_mode_per_cm": "509i", "that_mode_mostly_changes": ["O13–H24", "O12–H24"], "free_energy_at_25_C_kJ_per_mol": {"ωB97M-V": 62.6, "PBE0-D3(BJ)": 60.9, "r²SCAN-D4": 46.9, "LC-ωPBE-D3(BJ)": 62.3, "ωB97M-V in C-PCM": 68.8}, "energy_without_thermal_terms_by_ωB97M-V_kJ_per_mol": -3.3, "centre": "Si6", "centre's_charge": 1.89, "centre's_neighbours": [{"atoms": "Si6–O5", "group": "O(Al), which leaves", "length_ang": 1.65, "bond_order": 0.72, "charge": -1.05, "hydrogen_bonds_accepted": 1}, {"atoms": "Si6–O7", "group": "OH", "length_ang": 1.686, "bond_order": 0.69, "charge": -0.93, "hydrogen_bonds_accepted": 0, "angle_from_the_leaving_atom": 119}, {"atoms": "Si6–O8", "group": "OH", "length_ang": 1.782, "bond_order": 0.51, "charge": -0.85, "hydrogen_bonds_accepted": 1, "angle_from_the_leaving_atom": 93}, {"atoms": "Si6–O9", "group": "OH", "length_ang": 1.684, "bond_order": 0.69, "charge": -0.93, "hydrogen_bonds_accepted": 0, "angle_from_the_leaving_atom": 121}, {"atoms": "Si6–F10", "group": "F", "length_ang": 1.796, "bond_order": 0.42, "charge": -0.63, "hydrogen_bonds_accepted": 0, "angle_from_the_leaving_atom": 90}], "other_changing_bonds": [{"atoms": "O8–H23", "length_ang": 1.412, "bond_order": 0.26}, {"atoms": "O12–H23", "length_ang": 1.072, "bond_order": 0.58}, {"atoms": "O12–H24", "length_ang": 1.143, "bond_order": 0.49}, {"atoms": "O13–H24", "length_ang": 1.288, "bond_order": 0.35}]}, "intermediate 2", "saddle 3", "the products' complex"], "barrier_at_25_C_kJ_per_mol": {"ωB97M-V": 65.2, "PBE0-D3(BJ)": 69.3, "r²SCAN-D4": 60.9, "LC-ωPBE-D3(BJ)": 63.3, "ωB97M-V in C-PCM": 76.2}}, "net_reaction": {"about": "That bond's reaction with the neutral reagent, between separate molecules in the continuum with no explicit water, each at 1 mol/L but for water, which is pure. Against eight measured equilibria, ωB97M-V's net reactions are 28 kJ/mol (109%) too favourable for the four in which HF replaces a borate's OH, and 6 (47%) off on average for the rest. Against the NBS tables (Wagman et al., J. Phys. Chem. Ref. Data 11, Suppl. 2, 1982), ωB97M-V in SMD hydrates a lone HF 14 kJ/mol (43%) too weakly, and a water 4 kJ/mol (16%) too strongly, which by itself makes the side with HF too high.", "smiles": "F + [OH][Al-]([OH])([OH])[O][Si](O)(O)O >> O[Si](O)(O)F + [OH][Al-]([OH])([OH])[OH]", "free_energy_at_25_C_kJ_per_mol": {"ωB97M-V": -10.3, "PBE0-D3(BJ)": -7.5, "r²SCAN-D4": -10.8, "LC-ωPBE-D3(BJ)": -8.1, "CCSD(T)": -10.2, "ωB97M-V in C-PCM": -0.2}, "energy_without_thermal_terms_by_ωB97M-V_kJ_per_mol": 7.0}, "other_saddles_or_held_points": {"about": "These are the structures' own B3LYP-D4 energies, with no thermal terms, above the reactants' complex. None is on the paths above.", "list": [{"between": ["the reactants' complex", "intermediate 3"], "is_a_saddle": true, "energy_kJ_per_mol": 73.9, "changing_bonds_ang": ["O–H 1.44", "Si–F 2.27", "O–H 1.07", "O–H 1.02"]}, {"between": ["the reactants' complex", "intermediate 2"], "is_a_saddle": true, "energy_kJ_per_mol": 95.9, "changing_bonds_ang": ["O–H 1.06", "Si–F 2.27", "O–H 1.45"]}]}, "starts_in_the_search": 9450, "series": ["Si(OH)₃ bound to a metal through O, in which what changes is the group that leaves", "Si(OH)₃–OAl(OH)₃⁻ with each etchant"], "structures_ang": {"the separate cluster": ["O 1.105 -1.327 -2.375", "Al 0.993 -0.065 -1.155", "O 2.656 0.481 -0.985", "O -0.158 1.234 -1.548", "O 0.311 -0.672 0.365", "Si -0.845 -0.169 1.360", "O -0.302 0.356 2.824", "O -1.900 -1.383 1.733", "O -1.627 1.117 0.699", "H 0.286 -1.773 -2.626", "H 2.823 1.187 -0.347", "H 0.060 1.892 -2.220", "H 0.039 -0.305 3.444", "H -2.213 -1.940 1.004", "H -1.228 1.368 -0.175"], "the reactants' complex": ["O -1.350 3.036 1.307", "Al -0.883 1.366 1.141", "O -1.709 0.198 2.161", "O -1.312 0.992 -0.607", "O 0.824 1.058 1.318", "Si 2.054 0.285 0.628", "O 3.362 0.186 1.624", "O 1.644 -1.267 0.265", "O 2.554 1.035 -0.743", "F 0.449 1.334 -2.272", "O 0.634 -1.343 -2.427", "O -1.809 -1.544 -1.284", "O -0.713 -2.172 1.226", "H -1.144 3.492 2.134", "H -2.671 0.242 2.236", "H -1.634 0.068 -0.814", "H 3.783 1.014 1.896", "H 0.809 -1.625 0.678", "H 1.818 1.227 -1.385", "H -1.102 -1.376 1.671", "H 1.096 -1.455 -1.570", "H 0.580 -0.360 -2.520", "H -0.979 -1.588 -1.831", "H -2.538 -1.821 -1.860", "H -1.177 -2.179 0.362", "H -0.586 1.195 -1.334"], "saddle 1": ["O -1.303 1.920 1.711", "Al -0.345 1.747 0.253", "O -0.159 3.269 -0.578", "O 1.352 1.214 0.788", "O -0.973 0.453 -0.701", "Si -0.893 -1.111 -1.075", "O -2.061 -1.696 0.022", "O -1.621 -1.623 -2.478", "O 0.383 -2.033 -0.493", "F 0.652 -0.557 -2.495", "O 1.087 -1.081 2.038", "O -1.601 -0.675 2.581", "O 2.626 0.637 -1.398", "H -1.059 2.602 2.351", "H 0.286 3.270 -1.436", "H 1.336 0.362 1.340", "H -2.186 -2.656 0.021", "H -1.060 -1.427 -3.244", "H 1.165 -1.937 -1.058", "H 1.865 0.200 -1.892", "H 0.170 -0.967 2.392", "H 0.931 -1.568 1.196", "H -1.550 0.291 2.375", "H -1.839 -1.081 1.714", "H 2.860 1.425 -1.912", "H 1.939 1.021 -0.020"], "intermediate 1": ["O -1.327 1.864 1.746", "Al -0.409 1.766 0.251", "O -0.249 3.241 -0.668", "O 1.314 1.270 0.759", "O -1.022 0.498 -0.735", "Si -0.803 -1.039 -1.231", "O -1.926 -1.698 -0.064", "O -1.693 -1.632 -2.529", "O 0.466 -1.983 -0.603", "F 0.438 -0.459 -2.487", "O 1.128 -1.066 1.922", "O -1.564 -0.779 2.487", "O 2.541 0.841 -1.519", "H -1.083 2.533 2.399", "H -0.016 4.051 -0.196", "H 1.325 0.400 1.285", "H -2.006 -2.661 -0.098", "H -1.268 -1.454 -3.380", "H 1.278 -1.911 -1.126", "H 1.799 0.345 -1.948", "H 0.214 -0.995 2.296", "H 0.967 -1.524 1.061", "H -1.543 0.197 2.340", "H -1.746 -1.144 1.582", "H 3.286 0.221 -1.497", "H 1.901 1.116 -0.049"], "saddle 2": ["O -1.412 -0.766 2.182", "Al -0.461 0.601 1.535", "O 1.209 0.258 2.052", "O -1.127 2.068 2.248", "O -0.656 0.495 -0.216", "Si 0.287 1.282 -1.412", "O 0.856 2.404 -0.283", "O 1.169 -0.135 -1.737", "O -1.071 1.601 -2.361", "F 1.286 2.103 -2.645", "O 1.753 -1.818 0.356", "O -0.695 -2.799 0.754", "O -1.781 -1.564 -1.009", "H -1.467 -0.844 3.144", "H 1.859 0.954 1.882", "H -0.761 2.903 1.929", "H 1.501 3.024 -0.649", "H 1.842 -0.012 -2.421", "H -0.846 2.052 -3.187", "H 1.583 -1.296 -0.466", "H 1.671 -1.120 1.057", "H 0.271 -2.561 0.602", "H -0.983 -2.119 1.456", "H -1.250 -2.287 -0.196", "H -1.458 -1.791 -1.895", "H -1.321 -0.631 -0.723"], "intermediate 2": ["O -1.430 -0.239 1.779", "Al 0.177 0.417 1.534", "O 1.365 -0.662 2.253", "O 0.324 2.103 2.010", "O 0.373 0.459 -0.267", "Si 0.154 1.690 -1.617", "O 1.532 1.042 -2.321", "O -1.336 0.971 -1.946", "O 0.237 2.964 -0.562", "F -0.054 2.783 -2.935", "O 1.278 -3.132 1.167", "O -2.458 -1.169 -0.582", "O 0.150 -2.066 -1.110", "H -1.698 -0.519 2.664", "H 2.282 -0.359 2.308", "H 1.121 2.378 2.482", "H 1.737 1.444 -3.177", "H -1.795 1.366 -2.701", "H 0.318 2.754 0.399", "H 0.672 -3.663 1.706", "H 1.326 -2.248 1.624", "H -2.185 -0.905 0.331", "H -2.158 -0.402 -1.123", "H -0.819 -1.991 -0.952", "H 0.506 -2.544 -0.322", "H 0.382 -0.471 -0.640"], "saddle 3": ["O 0.515 -1.632 1.373", "Al 0.125 -1.477 -0.341", "O -1.284 -2.463 -0.752", "O 1.583 -1.837 -1.267", "O -0.460 0.184 -0.571", "Si -2.554 1.048 -0.249", "O -3.085 -0.485 -0.455", "O -2.002 1.518 1.221", "O -2.119 1.927 -1.584", "F -4.045 1.748 -0.100", "O 0.376 0.792 2.420", "O 1.606 1.956 0.210", "O 3.440 0.029 -0.611", "H 1.116 -2.329 1.667", "H -1.334 -2.836 -1.643", "H 1.498 -1.911 -2.228", "H -2.446 -1.231 -0.600", "H -1.133 1.215 1.569", "H -1.268 1.649 -1.953", "H 0.214 0.872 -0.382", "H 0.485 -0.166 2.155", "H 0.400 0.819 3.388", "H 2.314 1.323 -0.055", "H 1.337 1.671 1.109", "H 3.921 0.289 -1.410", "H 2.802 -0.675 -0.909"], "the products' complex": ["O -2.141 -1.361 -0.473", "Al -1.327 -0.236 -1.570", "O -2.309 -0.030 -3.009", "O -1.130 1.291 -0.665", "O 0.296 -0.871 -1.879", "Si -0.552 -0.336 2.514", "O -0.152 1.042 1.744", "O -2.005 -0.901 2.076", "O 0.646 -1.431 2.437", "F -0.685 0.014 4.081", "O 2.535 1.192 0.862", "O 1.303 2.498 -1.348", "O 1.949 -1.443 0.103", "H -2.150 -2.300 -0.702", "H -1.982 0.563 -3.698", "H -1.881 1.902 -0.668", "H 2.546 0.261 0.555", "H -2.114 -1.123 1.094", "H 1.151 -1.497 1.579", "H 1.324 -1.269 -0.666", "H -0.553 1.191 0.826", "H 0.411 2.120 -1.174", "H 0.824 -0.408 -2.544", "H 1.851 2.094 -0.640", "H 2.481 -2.214 -0.143", "H 1.663 1.252 1.308"], "saddle 4": ["O 1.281 -0.084 2.339", "Al 0.473 1.160 1.283", "O 0.221 2.532 2.338", "O 1.526 1.508 -0.107", "O -0.946 0.390 0.689", "Si -1.685 -0.619 -0.353", "O -3.302 -1.039 -0.144", "O -0.850 -1.164 -1.732", "O -1.180 -2.070 0.536", "F -2.256 0.774 -1.361", "O 1.324 -2.137 1.071", "O 1.904 -0.960 -1.282", "O -0.171 2.396 -2.120", "H 2.123 0.139 2.763", "H -0.117 3.348 1.945", "H 2.308 2.056 0.046", "H -3.902 -0.428 -0.595", "H -1.003 -0.598 -2.503", "H -1.515 -2.895 0.157", "H 0.317 -2.203 0.869", "H 1.698 -1.816 0.201", "H 1.367 -1.154 1.758", "H 1.892 -0.041 -0.914", "H 0.968 -1.093 -1.560", "H 0.490 2.128 -1.439", "H -0.962 1.869 -1.884"], "intermediate 3": ["O -1.998 1.661 -0.342", "Al -1.500 -0.028 -0.546", "O -2.773 -1.216 -0.235", "O -0.856 -0.184 -2.195", "O -0.323 -0.308 0.694", "Si 1.195 -0.526 1.182", "O 1.785 1.112 0.331", "O 1.683 0.215 2.596", "O 2.315 -1.251 0.174", "F 0.873 -2.028 1.998", "O 0.007 3.036 0.763", "O 1.563 0.945 -2.304", "O -1.555 -3.261 1.191", "H -2.533 2.078 -1.031", "H -3.427 -1.394 -0.923", "H -0.830 -1.076 -2.567", "H -0.780 2.605 0.321", "H 1.542 -0.334 3.380", "H 2.374 -2.208 0.301", "H 1.777 1.040 -0.671", "H 1.169 1.879 0.533", "H 0.192 3.834 0.244", "H 2.189 0.315 -2.691", "H 0.671 0.489 -2.337", "H -0.729 -2.820 1.466", "H -2.031 -2.573 0.667"], "saddle 5": ["O -0.245 2.610 1.255", "Al 0.298 0.963 1.663", "O -0.322 0.656 3.290", "O 2.050 1.150 1.516", "O -0.369 -0.169 0.459", "Si -0.023 -1.782 0.434", "O 1.349 -2.319 -0.385", "O -1.019 -2.067 -1.016", "O -0.966 -2.890 1.283", "F 0.984 -1.580 1.907", "O 0.277 3.351 -1.243", "O -0.671 -0.726 -3.065", "O -1.223 1.145 -1.647", "H -1.176 2.817 1.411", "H 1.225 3.232 -1.403", "H 2.549 0.326 1.594", "H 2.139 -2.315 0.175", "H -1.157 -3.006 -1.205", "H -0.651 -3.031 2.186", "H -0.190 -0.251 3.599", "H 0.145 3.135 -0.272", "H 0.263 -0.728 -3.331", "H -0.770 -1.392 -2.231", "H -0.891 0.252 -2.514", "H -0.647 1.956 -1.664", "H -0.959 0.663 -0.797"]}, "run_times": ["search by a learned potential (OrbMol-v2) plus a model of solvation (26 atoms): 747 s on 32 vCPUs (AMD EPYC).", "convergence of saddles, with the descents to their ends, by B3LYP-D4 in C-PCM water, in PySCF, 8 runs (26 atoms): 362 to 953 s each on 8 vCPUs (AMD EPYC, Intel Xeon).", "relaxation of the lowest candidates by B3LYP-D4 in C-PCM water, in PySCF, 6 runs (15 to 26 atoms): 170 to 476 s each on 8 vCPUs (AMD EPYC, Intel Xeon).", "search by a learned potential (OrbMol-v2) plus a model of solvation, 5 runs (11 to 26 atoms): 125 to 1,771 s each on 16 vCPUs (AMD EPYC, Intel Xeon).", "vibrations by B3LYP-D4 in C-PCM water, in PySCF, 12 runs (15 to 26 atoms): 213 to 1,356 s each on 16 vCPUs (AMD EPYC, Intel Xeon).", "def2-TZVPD single points in PySCF, in four functionals in SMD water, and in ωB97M-V also in C-PCM and a vacuum, 12 runs (26 atoms): 494 to 727 s each on 8 vCPUs (AMD EPYC, Intel Xeon).", "relaxation of the lowest candidates by B3LYP-D4 in C-PCM water, in PySCF, 8 runs (2 to 11 atoms): 12 to 117 s each on 4 vCPUs (AMD EPYC, Intel Xeon).", "vibrations by B3LYP-D4 in C-PCM water, in PySCF, 5 runs (2 to 11 atoms): 7 to 126 s each on 4 vCPUs (AMD EPYC, Intel Xeon).", "def2-TZVPD single points in PySCF, in four functionals in SMD water, and in ωB97M-V also in C-PCM and a vacuum, 6 runs (2 to 15 atoms): 11 to 252 s each on 4 vCPUs (AMD EPYC, Intel Xeon).", "search by a learned potential (OrbMol-v2) plus a model of solvation, 3 runs (2 to 9 atoms): 11 to 176 s each on 4 vCPUs (AMD EPYC)."]}